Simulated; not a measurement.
{"formula": "ScInSe3", "space_group": "Cmc2_1", "property": "band gap", "method": {"name": "HSE06, without phonons or spin–orbit coupling, but for the values that name the coupling", "program": "dft", "known_error": "In our tests on 150 semiconductors to which it gave 1 to 4 eV, HSE06 missed the measured gap by 0.3 eV on average, and was up to about 1 eV too narrow in ionic ones."}, "notes": ["In our tests on 16 gaps under 4 eV, HSE06 with the coupling was 0.2 eV narrower than measured on average, and it can be 1 eV narrower in an ionic crystal.", "Coordinates of k are in the reciprocal axes of the conventional cell."], "values": {"band_gap_eV": 1.39, "gap_type": "indirect", "valence_top_at": "Γ", "conduction_bottom_at": "zone-boundary point k = (0.5, 0.5, 0.5)", "least_direct_gap_eV": 1.84, "least_direct_gap_at": "Γ", "band_gap_with_spin_orbit_eV": 1.31}, "structure": {"cell": {"a": 3.884, "b": 19.191, "c": 6.852}, "sites": [["Sc", "4a", 0, 0.1662, 0], ["In", "4a", 0, 0.3608, 0.0144], ["Se", "4a", 0, 0.0838, 0.3145], ["Se", "4a", 0, 0.2454, 0.6566], ["Se", "4a", 0, 0.4135, 0.3617]], "relaxed_in": "r²SCAN+rVV10", "starting_structure": "a calculated one from the Alexandria database"}, "ground_state": {"method": "r²SCAN+rVV10", "program": "dft", "energy_above_hull_meV_per_atom": 62, "band_gap_eV": 0.92, "magnetic_order": "none"}, "notes_on_the_results": {"notes": ["The gap with spin–orbit coupling is HSE06's, less the 0.08 eV that the coupling takes from the gap in r²SCAN on this structure."]}, "run_times": {"this_property": ["HSE06 single point with band energies (10 atoms, 80 k-points, bands at 1 k-point): 39 s on 16 vCPUs (AMD EPYC).", "r²SCAN single point, 2 runs (10 atoms): 10 s (36 k-points) and 33 s (144 k-points) on 4 vCPUs (Intel Xeon).", "r²SCAN single point with band energies, 2 runs (10 atoms, 135 k-points): 26 s (bands at 24 k-points) and 41 s (bands at 118 k-points) on 4 vCPUs.", "r²SCAN single point with band energies (10 atoms, 135 k-points, bands at 10 k-points): 3 s on one H100 GPU.", "r²SCAN+SOC single point with band energies (10 atoms, 60 k-points, with a search for the band edges over many further k-points): 35 s on 16 vCPUs (AMD EPYC).", "Together these used 27 vCPU-minutes and 3 s of an H100.", "Of these, the runs added for a study of the band edges with spin–orbit coupling (methods run: r²SCAN, r²SCAN+SOC) used 17 vCPU-minutes and 3 s of an H100.", "A calculation may also rest on runs that weren't added for it."]}}